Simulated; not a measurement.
{"formula": "Sc8Ru2Pd", "space_group": "Imm2", "property": "orbital make-up of the electronic states", "method": {"name": "r²SCAN, with Löwdin's projections of the states", "program": "our DFT code", "known_error": "In our tests on 61 crystals, our DFT code and VASP agreed within 0.05 eV on a centre and 1 point on a share nine times in ten, but another choice of orbitals often changes a share by 10 to 60% of itself, and typically moves a centre by 0.1 eV, or by 0.3 for an early metal's d and 0.7 for a metal's p."}, "notes": ["Our DFT code projects the states on free atoms' orbitals, made orthogonal by Löwdin's method, and our own script averages over energy, so counts and shares are approximate.", "A shell's centre is the mean energy of the middle 80% of its filled states, over all its element's atoms, and its marks are the means around their 10% and 90% points. Its count includes its share of the bonds, so a formally empty shell has one too.", "Energies are from the Fermi level, and states are counted down to −12 eV, or −17 for Sc 3d. A shell may have gaps between its marks, so its centre is a mean and needn't be a level. Weight in a distant band can pull a mark far out, and the centre too.", "Densities of states are of both spins, and are converged to about 5%, except beside narrow peaks and in dips. Those at the Fermi level are averaged over about 0.1 eV, so beside a steep edge they take in its tail.", "The rest of the states lies in shells that aren't named, such as most elements' outer s, or in no orbital, as between the atoms. Most metals' empty p shells aren't projected on, so their neighbours' counts and shares take in part of that weight.", "The d shell of Sc is wide enough to take in part of the neighbours' states, so its weight in the filled states and at the Fermi level can be too high."], "structure": {"cell": {"a": 4.803, "b": 14.577, "c": 6.397}, "sites": [["Sc", "2a", 0, 0, 0], ["Sc", "2b", 0, 0.5, 0.2024], ["Sc", "4d", 0, 0.1587, 0.6225], ["Sc", "4d", 0, 0.2099, 0.0899], ["Sc", "4d", 0, 0.3893, 0.7703], ["Ru", "4d", 0, 0.3296, 0.393], ["Pd", "2a", 0, 0, 0.4078]], "relaxed_in": "r²SCAN", "starting_structure": "a calculated one from the Alexandria database"}, "values": {"filled_shells": {"Sc 3d": {"electrons_per_atom": 1.8, "centre_eV": -1.43, "lower_mark_eV": -3.1, "upper_mark_eV": -0.2}, "Ru 4d": {"electrons_per_atom": 7.6, "centre_eV": -2.13, "lower_mark_eV": -2.8, "upper_mark_eV": -1.4}, "Pd 4d": {"electrons_per_atom": 9.2, "centre_eV": -3.62, "lower_mark_eV": -3.9, "upper_mark_eV": -3.0}}, "states_at_the_fermi_level_per_eV_per_atom": 1.09, "mean_states_per_eV_per_atom_in_ranges_from_the_fermi_level": {"−1.5 to 0 eV": 0.75, "−0.3 to 0 eV": 1.13, "0 to 0.3 eV": 0.86, "0 to 1.5 eV": 1.06}, "shares_at_the_fermi_level_percent": {"Sc 3d": 74, "Ru 4d": 4, "Pd 4d": 2, "the rest": 20}, "states_at_the_fermi_level_per_eV_per_atom_of_its_element": {"Sc 3d": 1.11, "Ru 4d": 0.24, "Pd 4d": 0.18}}, "ground_state": {"method": "r²SCAN", "program": "our DFT code", "energy_above_hull_meV_per_atom": 30, "magnetic_order": "none"}, "notes_on_the_results": {"notes": ["Within 1.5 eV of the Fermi level the density of states, per eV and atom and averaged over about 0.1 eV, is highest (1.87) at the upper end of that range. Within 1.5 eV of the Fermi level it is lowest (0.33) at −0.95 eV."]}, "run_times": {"this_property": ["Our DFT code, r²SCAN single point with density of states (11 atoms, 8×8×8 k-mesh, 15×15×15 k-mesh for the density of states): 1.9 min on 16 vCPUs (AMD EPYC)."]}}